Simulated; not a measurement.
{"formula": "Cs2KZnF6", "space_group": "Fm-3m", "property": "relaxed structure and formation energy", "method": {"name": "r²SCAN", "program": "dft", "known_error": "On oxides and halides in our tests, it missed measured formation enthalpies by 0.07 eV per atom and volumes by 1% on average. Its competing phases and elements may have used any of our builds. Put on one zero, their energies agreed within 0.13 meV per atom in nine of ten, but about one magnetic run in fifty ended in another state."}, "notes": ["A learned potential took the relaxation's first steps, and DFT finished it. No distortion of lower symmetry was looked for, except any that an order of spins or orbitals brings, so the crystal may be unstable against one.", "The hull is built from a list of measured and predicted phases of these elements, in the same method. Most of those were relaxed by a learned potential and then loosely by DFT, which in a few left the potential's cell as it was.", "The states at the Fermi level are averaged over about 0.1 eV.", "The formation energy is relative to bcc Cs, bcc K, hcp Zn and F₂ molecules.", "Our list of phases has no other structure of this formula, so none was compared.", "Without a U, r²SCAN can turn an insulating oxide or halide with moments into a metal.", "r²SCAN can give a metal moments that are too large, or that the real one lacks, and can choose the wrong order."], "caution": "Some of these results are doubtful; see the notes after them.", "structure": {"cell": {"a": 9.001}, "sites": [["Cs", "8c", 0.25, 0.25, 0.25], ["K", "4a", 0, 0, 0], ["Zn", "4b", 0.5, 0.5, 0.5], ["F", "24e", 0.2836, 0, 0]], "relaxed_in": "r²SCAN", "before_relaxation": {"source": "a calculated one from the Alexandria database", "space_group": "Fm-3m", "cell": {"a": 9.187}, "sites": [["Cs", "8c", 0.25, 0.25, 0.25], ["K", "4a", 0, 0, 0], ["Zn", "4b", 0.5, 0.5, 0.5], ["F", "24e", 0.2828, 0, 0]]}}, "values": {"formation_energy_eV_per_atom": -2.649, "energy_above_hull_meV_per_atom": 0, "cohesive_energy_eV_per_atom": 3.55, "band_gap_eV": 0.0, "states_at_fermi_level_per_eV_per_atom": 0.82, "unenhanced_sommerfeld_coefficient_mJ_per_K2_per_mol_of_atoms": 1.93, "density_g_per_cm3": 4.41, "volume_Å3_per_atom": 18.23, "magnetic_order": "ferromagnetic", "kind_of_order_is_decided_in_this_method": false, "net_moment_μB_per_formula_unit": 1.0, "dimensions_of_bonding": 3, "is_polar": false, "nearest_neighbours_Å": {"Zn–F": 1.95, "K–F": 2.55, "Cs–F": 3.2}, "neighbours": {"Cs": "12 F at 3.20 Å [CsF₁₂ cuboctahedron]", "K": "6 F at 2.55 Å [KF₆ octahedron]", "Zn": "6 F at 1.95 Å [ZnF₆ octahedron]", "F": "1 Zn at 1.95 Å, 1 K at 2.55 Å and 4 Cs at 3.20 Å"}, "shortest_distances_of_other_pairs_Å": {"Cs–K": 3.9, "Cs–Zn": 3.9}, "lowest_mixture_of_other_formulas": [{"formula": "Cs2ZnF5", "space_group": "P4/mmm", "share_of_atoms": 0.8, "formation_energy_eV_per_atom": -2.551, "structure_is_from": "Alexandria"}, {"formula": "KF", "space_group": "Fm-3m", "share_of_atoms": 0.2, "formation_energy_eV_per_atom": -2.929, "structure_is_from": "the Materials Project"}], "energy_above_that_mixture_meV_per_atom": -22}, "notes_on_the_results": {"notes": ["The relaxed crystal is itself among the listed phases, one from Alexandria.", "The magnetic order is undecided, since the lowest states are too close to rank with confidence.", "The Zn ions lie on a symmetry axis and, by a rough count from the net moment, may have their d level partly filled. Uniform strains that split it led to no clearly lower state, but no run started from a Jahn–Teller distortion that alternates from ion to ion. So r²SCAN could have missed a gap that needs such a distortion, or an order of the orbitals or charges."]}, "run_times": {"relaxation_and_ground_state": ["The learned potential PET-MAD, first guess at the structure, which DFT may not use (10 atoms): 14 s on 4 vCPUs (Intel Xeon).", "r²SCAN single point, 13 runs: from 5 s (10 atoms, 5×5×5 k-mesh, light settings) to 35 s (20 atoms, 64 k-points, spin-polarised, light settings) on 4 vCPUs, summing to 3.1 min.", "r²SCAN single point, 2 runs (spin-polarised): 15 s (40 atoms, 64 k-points, light settings) and 15 s (20 atoms, 256 k-points) on 16 vCPUs (AMD EPYC).", "r²SCAN relaxation (10 atoms, 6×6×6 k-mesh, spin-polarised, 5 steps): 9 s on 16 vCPUs (Intel Xeon).", "r²SCAN single point with band energies (10 atoms, 8×8×8 k-mesh, bands at 68 k-points, spin-polarised): 9 s on 16 vCPUs (AMD EPYC).", "r²SCAN single point with band energies (10 atoms, 8×8×8 k-mesh, bands at 16 k-points, spin-polarised): 12 s on 4 vCPUs (AMD EPYC).", "Together these used 27 vCPU-minutes."]}}